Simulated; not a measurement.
{"material": "amorphous Si₈₅O₉H₆ at 2.171 g/cm³", "nominal_atomic_percent": {"H": 6.0, "O": 9.0, "Si": 85.0}, "how_its_cells_were_made": "Learned potentials (NEPs) cooled 6 melts of about 102 atoms (starting temperature 2600 to 3100 K) at 6.2 to 25 K/ps, at the stated density. Of several coolings of each, the amorphous one of lowest energy was annealed by the learned potential PET-MAD. The amorphous ones were 4 from NEP89 and 2 from the NEP fitted to PBEsol. VASP, in r²SCAN+rVV10 without spin, then relaxed each glass's atoms at 0 K. Springs hindered gas molecules from forming while it was hot, and O from bonding to C or H. The density is an input. So fast a quench leaves far more dangling bonds than a real film has, and the composition may really crystallise or unmix.", "cell": "Number 4 of 6. One cell's values scatter about the glass's.", "atoms_in_the_cell": {"H": 6, "O": 9, "Si": 86}, "structure": {"method": "A learned potential's quench, last relaxed in r²SCAN+rVV10 by our DFT code.", "cubic_cell_side_angstrom": 12.519, "positions_angstrom": {"H": [[8.43, 11.57, 11.71], [11.32, 12.17, 6.14], [10.7, 3.03, 8.63], [4.87, 5.66, 11.56], [3.21, 11.65, 11.24], [11.44, 8.64, 5.01]], "O": [[9.56, 4.66, 3.57], [7.66, 6.36, 2.9], [7.16, 10.82, 3.3], [9.1, 12.45, 4.29], [10.06, 7.33, 3.38], [7.64, 11.06, 5.97], [9.25, 7.64, 5.82], [9.32, 9.8, 4.31], [9.71, 5.9, 1.24]], "Si": [[10.28, 9.32, 0.57], [1.83, 12.0, 4.88], [5.08, 8.95, 7.2], [3.01, 1.4, 8.48], [3.53, 5.79, 1.35], [2.19, 2.8, 3.4], [8.29, 11.04, 4.47], [3.66, 2.27, 1.78], [0.54, 1.19, 3.96], [11.68, 2.43, 9.61], [9.66, 6.93, 12.46], [1.53, 10.73, 6.79], [7.31, 12.02, 7.3], [6.73, 2.05, 4.16], [1.24, 2.97, 8.71], [6.75, 3.47, 0.07], [5.8, 1.5, 11.63], [5.1, 4.08, 1.75], [4.4, 7.93, 1.56], [2.71, 5.09, 6.35], [10.04, 8.38, 4.62], [12.38, 7.67, 10.26], [5.59, 9.59, 10.57], [5.66, 4.13, 4.01], [1.03, 8.7, 2.7], [7.86, 1.63, 10.24], [9.26, 9.98, 9.61], [6.27, 5.31, 11.14], [11.95, 0.07, 2.1], [7.5, 8.42, 9.79], [11.34, 0.16, 9.3], [8.91, 1.45, 3.59], [3.31, 7.81, 8.18], [2.74, 4.25, 10.09], [1.72, 6.36, 2.96], [2.36, 10.84, 10.29], [0.56, 3.77, 0.48], [0.53, 4.35, 2.87], [7.47, 7.23, 11.79], [10.91, 5.83, 10.59], [2.42, 8.98, 0.85], [5.24, 12.23, 0.96], [2.53, 10.31, 3.51], [12.15, 3.25, 4.85], [8.91, 11.3, 0.58], [11.15, 3.67, 11.58], [3.7, 2.14, 10.64], [9.25, 6.04, 2.79], [2.98, 11.2, 1.24], [1.79, 7.61, 11.57], [4.14, 12.35, 4.98], [9.84, 3.46, 4.71], [0.51, 4.29, 6.89], [8.09, 6.51, 6.16], [6.09, 5.19, 8.76], [4.45, 9.91, 5.01], [3.37, 8.72, 10.28], [1.05, 12.41, 0.42], [6.66, 1.69, 6.58], [9.17, 4.49, 6.84], [2.74, 7.01, 4.99], [4.35, 1.64, 6.53], [11.11, 5.51, 7.98], [11.9, 11.51, 7.36], [4.84, 7.86, 3.91], [5.41, 10.91, 8.5], [10.71, 9.56, 7.87], [5.02, 0.81, 3.04], [9.06, 2.57, 12.2], [12.1, 7.7, 7.88], [7.52, 3.28, 8.18], [2.08, 5.36, 12.08], [6.17, 8.9, 0.37], [1.58, 8.33, 6.68], [3.77, 5.49, 8.39], [11.84, 10.12, 2.02], [9.74, 0.89, 1.38], [3.11, 11.61, 8.29], [3.68, 3.39, 5.12], [0.14, 11.45, 10.9], [6.65, 6.27, 4.24], [6.78, 7.31, 7.86], [8.92, 12.26, 9.13], [6.94, 10.74, 1.64], [2.13, 1.94, 12.5], [11.21, 9.61, 10.93]]}}, "density": {"method": "It's an input.", "g_per_cm3": 2.17}, "pressure": {"method": "The static pressure at that density, in r²SCAN+rVV10 by our DFT code.", "known_error": "It was within 1.5 GPa of VASP's in 19 films. It depends on the quench, and isn't a prediction of a deposited film's stress.", "gpa": -2.4}, "thermal_conductivity": {"method": "Calculated by the harmonic theory of Allen and Feldman, in r²SCAN+rVV10 without spin, by our plane-wave PAW DFT code. That relaxed the cell's atoms again at its volume, to 0.003 eV/Å, and found its force constants by perturbation theory, at 500 eV and the k-point (¼, ¼, ¼). They were interpolated to 4×4×4 wavevectors. The long-ranged forces of the Born charges are left out in this cell, where the filled and empty levels at that k-point, which may be a defect's, lie within 0.5 eV, and the levels there are smeared by 0.05 eV. A mode's diffusivity sums its couplings to the others by the heat flux, and we gave that sum's delta function a Gaussian's standard deviation of 1.1 meV, which is four spacings of the lower half of the modes. The modes have Bose–Einstein statistics, and the structure is frozen at every temperature. Anharmonicity, the long free paths of sound waves, any electrons' heat and a film's interfaces are left out.", "known_error": "It failed its check, and can read far too low. For 17 films of silicon nitride, silicon and carbon at room temperature, it gave a median 0.7 of the measured value, and 0.4 to 1.0 for eight in ten. It told them apart no better than one constant does. Hydrogenated silicon came out at a third of the measured value, and a bulk diamond-like carbon at under a tenth. Three carbon films read 0.8 to 1.5 at room temperature, and 0.4 to 0.9 at 100 K.", "cautions": ["Some of these results are doubtful; see the notes after them."], "at_300_k_w_per_m_k": 0.693, "along_x_y_and_z_at_300_k_w_per_m_k": [0.619, 0.77, 0.69], "by_temperature_w_per_m_k": {"100 K": 0.424, "150 K": 0.554, "200 K": 0.626, "250 K": 0.667, "300 K": 0.693, "400 K": 0.722, "500 K": 0.736, "600 K": 0.744}, "notes_on_the_results": {"cautions": ["In this cell, halving or doubling the Gaussian changes the value at 100 K by 14%."]}}, "run_times": ["r²SCAN+rVV10 relaxation, perturbation theory and Allen–Feldman sums in our DFT code (101 atoms): 1,547 s on 16 vCPUs (AMD EPYC)."]}